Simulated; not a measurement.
{"formula": "SrCr5Se8", "space_group": "Cm", "property": "relaxed structure and formation energy", "method": {"name": "r²SCAN", "program": "dft", "known_error": "On magnetic metals in our tests, it missed measured formation enthalpies by 0.08 eV per atom and volumes by 2% on average. Its competing phases and elements may have used any of our builds. Put on one zero, their energies agreed within 0.13 meV per atom in nine of ten, but about one magnetic run in fifty ended in another state."}, "notes": ["A learned potential took the relaxation's first steps, and DFT finished it. No distortion of lower symmetry was looked for, except any that an order of spins or orbitals brings, so the crystal may be unstable against one.", "The hull is built from a list of measured and predicted phases of these elements, in the same method. Most of those were relaxed by a learned potential and then loosely by DFT, which in a few left the potential's cell as it was.", "In our tests the cohesive energies of 22 transition metals missed by 0.4 eV per atom on average, and a compound carries its elements' errors in proportion.", "The states at the Fermi level are averaged over about 0.1 eV.", "A label such as Cr1 counts that element's sites, in the structure's order.", "Our list of phases has no other structure of this formula, so none was compared.", "Without a U, r²SCAN can turn an insulating sulfide or selenide with moments into a metal, as r²SCAN did GaV₄S₈ in our tests, though most such metals had no gap in HSE06 either.", "r²SCAN can give a metal moments that are too large, or that the real one lacks, and can choose the wrong order.", "r²SCAN's large moments on Cr made several metals' volumes over 5% too large in our tests."], "values": {"formation_energy_eV_per_atom": -1.004, "energy_above_hull_meV_per_atom": 46, "cohesive_energy_eV_per_atom": 3.82, "band_gap_eV": 0.0, "states_at_fermi_level_per_eV_per_atom": 0.29, "unenhanced_sommerfeld_coefficient_mJ_per_K2_per_mol_of_atoms": 0.69, "density_g_per_cm3": 5.35, "volume_Å3_per_atom": 21.7, "magnetic_order": "ferromagnetic", "kind_of_order_is_decided_in_this_method": true, "net_moment_μB_per_formula_unit": 16.0, "dimensions_of_bonding": 3, "is_polar": true, "nearest_neighbours_Å": {"Cr–Se": 2.47, "Sr–Se": 3.19}, "neighbours": {"Sr": "7 Se at 3.19 to 3.29 Å", "Cr1 and Cr5": "6 Se at 2.52 to 2.69 Å [CrSe₆ octahedron, angles 81 to 103°]", "Cr2, Cr3 and Cr4": "6 Se at 2.47 to 2.66 Å [CrSe₆ octahedron, angles 83 to 98°]", "Se1": "4 Cr (2 at 2.51, 1 at 2.54 and 1 at 2.59 Å) and 1 Sr at 3.24 Å", "Se2 and Se7": "5 Cr at 2.56 to 2.69 Å", "Se3": "3 Cr (1 at 2.47 and 2 at 2.51 Å)", "Se4 and Se5": "3 Cr at 2.57 to 2.61 Å and 2 Sr at 3.25 to 3.29 Å", "Se6": "3 Cr (1 at 2.51 and 2 at 2.56 Å) and 2 Sr at 3.19 Å", "Se8": "4 Cr (3 at 2.49 and 1 at 2.52 Å)"}, "shortest_distances_of_other_pairs_Å": {"Cr–Cr": 3.12, "Sr–Sr": 3.75, "Sr–Cr": 3.91}, "lowest_mixture_of_other_formulas": [{"formula": "Cr3Se4", "space_group": "C2/m", "share_of_atoms": 0.5, "formation_energy_eV_per_atom": -0.826, "structure_is_from": "the Materials Project"}, {"formula": "Cr2Se3", "space_group": "R-3", "share_of_atoms": 0.357, "formation_energy_eV_per_atom": -0.834, "structure_is_from": "the Materials Project"}, {"formula": "SrSe", "space_group": "Fm-3m", "share_of_atoms": 0.143, "formation_energy_eV_per_atom": -2.376, "structure_is_from": "the Materials Project"}], "energy_above_that_mixture_meV_per_atom": 46}, "structure": {"cell": {"a": 19.244, "b": 3.746, "c": 8.815, "beta": 107.01}, "sites": [["Sr", "2a", 0, 0, 0], ["Cr", "2a", 0.1212, 0, 0.4781], ["Cr", "2a", 0.1715, 0, 0.8477], ["Cr", "2a", 0.4653, 0, 0.5169], ["Cr", "2a", 0.7628, 0, 0.1884], ["Cr", "2a", 0.812, 0, 0.5618], ["Se", "2a", 0.0411, 0, 0.669], ["Se", "2a", 0.2324, 0, 0.3736], ["Se", "2a", 0.2958, 0, 0.0332], ["Se", "2a", 0.3917, 0, 0.7228], ["Se", "2a", 0.5402, 0, 0.3154], ["Se", "2a", 0.635, 0, 0.0078], ["Se", "2a", 0.7014, 0, 0.6714], ["Se", "2a", 0.8884, 0, 0.373]], "relaxed_in": "r²SCAN", "before_relaxation": {"source": "a calculated one from the Alexandria database", "space_group": "Cm", "cell": {"a": 19.312, "b": 3.765, "c": 8.771, "beta": 106.76}, "sites": [["Sr", "2a", 0, 0, 0], ["Cr", "2a", 0.1209, 0, 0.4785], ["Cr", "2a", 0.1701, 0, 0.8472], ["Cr", "2a", 0.4642, 0, 0.5165], ["Cr", "2a", 0.762, 0, 0.1895], ["Cr", "2a", 0.8123, 0, 0.5617], ["Se", "2a", 0.0402, 0, 0.6685], ["Se", "2a", 0.2322, 0, 0.3753], ["Se", "2a", 0.2939, 0, 0.0323], ["Se", "2a", 0.3909, 0, 0.723], ["Se", "2a", 0.5408, 0, 0.317], ["Se", "2a", 0.6346, 0, 0.0082], ["Se", "2a", 0.701, 0, 0.6705], ["Se", "2a", 0.8887, 0, 0.3682]]}}, "notes_on_the_results": {"notes": ["Through its 7 Se, Sr shares faces with 2 Sr and 1 Cr, edges with 4 Cr, and corners with 11 Cr. Through its 6 Se, each Cr shares faces with 0 to 1 Sr and 0 to 1 Cr, edges with 0 to 2 Sr and 4 to 6 Cr, and corners with 2 to 3 Sr and 4 to 6 Cr (Cr–Se–Cr 125 to 134°).", "The formation energy is relative to fcc Sr (ferromagnetic in r²SCAN, unlike the real metal; the moments lower that metal by about 8 meV per Sr atom), antiferromagnetic bcc Cr and trigonal Se.", "Its Fermi level lies about 0.2 eV above a gap of about 0.3 eV, with 1 electron between them for every 14 atoms."]}, "run_times": {"relaxation_and_ground_state": ["The learned potential PET-OMat, first guess at the structure, which DFT may not use (14 atoms): 9 s on 4 vCPUs (Intel Xeon).", "r²SCAN single point (14 atoms, 36 k-points, spin-polarised): 45 s on 4 vCPUs (Intel Xeon).", "r²SCAN single point, 47 runs (spin-polarised): from 17 s (14 atoms, 192 k-points, light settings) to 2.3 min (56 atoms, 48 k-points, light settings) on 16 vCPUs, summing to 37 min.", "r²SCAN relaxation, 2 runs (spin-polarised): 40 s (14 atoms, 150 k-points, 6 steps) and 4.5 min (28 atoms, 80 k-points, 5 steps) on 16 vCPUs.", "r²SCAN single point with band energies, 2 runs (14 atoms, 432 k-points, spin-polarised): 90 s (bands at 225 k-points) and 1.8 min (bands at 10 k-points) on 16 vCPUs.", "Together these used 12 vCPU-hours."]}}